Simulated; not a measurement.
{"formula": "LaTe3", "space_group": "Cmcm", "property": "relaxed structure and ground state", "method": {"name": "vdW-DF-cx", "program": "VASP 6.6.1", "in_general": "The crystal is relaxed with density functional theory in VASP, a plane-wave PAW code, using vdW-DF-cx, a nonlocal van der Waals functional, with spin. DFT starts from a learned potential's guess (PET-MAD or PET-OMat) where that lies near the starting structure, and from the starting structure too where the guess goes far. A few collinear magnetic orders are tried wherever a moment survives, and the relaxation keeps the starting symmetry unless such an order lowers it. All this is at 0 K, for perfectly ordered crystals, without zero-point energy, spin–orbit coupling or a Hubbard U. VASP gives the energies, forces and stresses, and our own optimiser moves the atoms and the cell, with the stress corrected for the finite cutoff."}, "structure": {"cell": {"a": 4.39, "b": 26.057, "c": 4.386}, "sites": [["La", "4c", 0, 0.1685, 0.25], ["Te", "4c", 0, 0.2961, 0.25], ["Te", "4c", 0, 0.5696, 0.25], ["Te", "4c", 0, 0.9307, 0.25]], "relaxed_in": "vdW-DF-cx", "starting_structure": "a calculated one from the Materials Project", "before_relaxation": {"space_group": "Cmcm", "cell": {"a": 4.428, "b": 27.172, "c": 4.431}, "sites": [["La", "4c", 0, 0.1705, 0.25], ["Te", "4c", 0, 0.295, 0.25], ["Te", "4c", 0, 0.5734, 0.25], ["Te", "4c", 0, 0.9265, 0.25]]}}, "values": {"volume_Å3_per_atom": 31.36, "density_g_per_cm3": 6.91, "formation_energy_eV_per_atom": -1.107, "band_gap_eV": 0.0, "magnetic_order": "none"}, "notes_on_the_results": {"notes": ["Relaxed LaTe₃: space group Cmcm, 8 atoms in the primitive cell, 31.36 Å³ per atom, 6.91 g/cm³", "Neighbours: La has 9 Te at 3.24 to 3.39 Å. Te1 has 5 La (4 at 3.24 and 1 at 3.32 Å). Te2 has 4 Te at 3.10 Å and 2 La at 3.38 Å. Te3 has 4 Te at 3.10 Å and 2 La at 3.39 Å.", "The strongest bonds, judged by their lengths, form layers, and the shortest contact between those is Te–Te at 4.23 Å.", "Formation energy: −1.107 eV per atom, from double hcp La (space group P6_3/mmc) and trigonal Te (space group P3_121).", "Magnetism: no moments. No lower state came from starting with parallel spins.", "Band gap (vdW-DF-cx): none, so it is a metal. The density of states at the Fermi level, averaged over about 0.1 eV, is 0.25 per eV per atom."]}, "run_times": {"this_calculation": ["VASP, vdW-DF-cx single point, 3 runs (8 atoms, light settings): from 39 s (20 k-points, spin-polarised) to 57 s (96 k-points, spin-polarised) on 16 vCPUs (AMD EPYC), summing to 2.4 min.", "The learned potential PET-OMat, finite-difference Hessian to precondition DFT's relaxation, 2 runs (8 atoms): 8 to 9 s each on 4 vCPUs.", "VASP, vdW-DF-cx relaxation, 2 runs (8 atoms): 5.6 min (243 k-points, 4 steps) and 5.7 min (96 k-points, 5 steps) on 16 vCPUs.", "VASP, vdW-DF-cx single point with band energies (8 atoms, 243 k-points, bands at 114 k-points): 2.4 min on 16 vCPUs (Intel Xeon).", "Together these used 4.3 vCPU-hours."]}}